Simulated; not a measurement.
{"material": "P4₂/mnm TaO₂(100) on Cmcm ZrGe₂(001)", "family": "joints between two conductors", "design": {"substrate": "ZrGe2", "film": "TaO2", "fit": 1}, "method": "One abrupt interface between two stoichiometric slabs in vacuum, at 0 K, with the film strained to the substrate. Indices are on the axes of each space group's standard setting. Each crystal was relaxed beforehand in r²SCAN+rVV10 in VASP. The learned potential PET-MAD ranked its faces and endings, and with D3 chose the arrangement, and but for magnetic metals and some other magnets set the film's thinning and inner displacements and each slab's far face, which DFT holds as they are. r²SCAN+rVV10 in our DFT code (PAW, 480 eV, dipole correction) relaxed up to 6 Å on each side of the interface, and the same atoms of each slab alone, for up to three pairs of endings. The values are those of the pair with the highest work of separation less the cost of its two cuts, which is the potential's less what the bare slabs gain in DFT.", "check_against_measurements": {"summary": "The works were compared with published values for 30 pairs. The 6 pairs of solid elements, whose values rest on estimated surface energies, were 0.27 J/m² off (root mean square), but the 24 of a metal on a carbide, nitride or boride, mostly measured as liquid drops and then raised by 28% (the median by which the solid metals' calculated surface energies exceed their liquids' measured surface tensions), were 1.3 J/m² too high on average, and their differences hardly beat predicting none (1.15 against 1.26 J/m²). The work functions of 41 faces, nearly all of elements, were 0.31 eV off, and 0.11 eV too low on average. Works between other compounds, and the distance, are unchecked. About a fifth of the library was added after this comparison: most of its magnets, ordered alloys and semimetals, every crystal of over 24 atoms, and those with Pr, Nd or a noble gas.", "properties": {"work of separation": {"bar": "missed, with an error in a change of 1.18 J/m², against a bar of 0.45 and 1.44 for predicting no change", "least_change_taken_as_resolved": "1.45 J/m²"}, "contact potential": {"bar": "missed, with an error in a change of 0.41 eV, against a bar of 0.30 and 0.82 for predicting no change", "least_change_taken_as_resolved": "0.45 eV"}}}, "warnings": ["Nothing tests how far the two crystals would react in time, or whether this interface could be grown. Other faces, endings or oxygen contents can give very different values."], "caution": "Some of these results are doubtful; see the notes after them.", "substrate": {"formula": "ZrGe2", "space_group": "Cmcm", "lattice_lengths_A": [3.81, 15.131, 3.762], "face": "(001)", "cells_in_the_ending": 1, "outer_planes_before_relaxing": "ZrGe₂, ZrGe₂ at 1.9 Å", "on_the_relaxed_bare_face": "each element's outermost atom lies at a depth of 0.0 Å for Ge and 0.2 Å for Zr", "bare_work_function_eV": 4.31}, "film": {"formula": "TaO2", "space_group": "P4_2/mnm", "lattice_lengths_A": [4.948, 4.948, 2.853], "face": "(100)", "cells_in_the_ending": 1, "outer_planes_before_relaxing": "O, Ta at 1.1 Å, O at 2.1 Å, O at 2.5 Å", "on_the_relaxed_bare_face": "each element's outermost atom lies at a depth of 0.0 Å for O and 1.3 Å for Ta", "note": "The lattice lengths are the unstrained crystal's, and the bare levels the strained film's.", "bare_work_function_eV": 4.87}, "fit": "6 cells of TaO₂(100) on 3 of ZrGe₂(001), with [012] along [1-10], in 86.5 Å² and 153 atoms; the film is strained by +4.4% and −2.2% in the plane and −1.8% along its normal", "values": {"work_of_separation_J_per_m2": 1.07, "shortest_distance_across_A": 2.02, "contact_potential_eV": 0.56}, "standard_errors": {}, "definitions": {"work_of_separation_J_per_m2": "The energy to part the interface into two relaxed slabs, with the film still strained.", "shortest_distance_across_A": "The shortest distance between an atom of the substrate and one of the film.", "contact_potential_eV": "The film's work function less the substrate's, on the bare faces that join."}, "search": ["the learned potential PET-MAD, with D3's dispersion, relaxed 32 placings, and has a work of separation of 1.04 J/m² for this one", "ZrGe₂ ends, before relaxing and in one cell of its face, in ZrGe₂, ZrGe₂ at 1.9 Å", "TaO₂ ends, before relaxing and in one cell of its face, in O, Ta at 1.1 Å, O at 2.1 Å, O at 2.5 Å"], "other_endings": [], "bonding": "shortest distance across 2.02 Å (O–Zr, the film's atom first); contacts within 1.17 times their covalent radii and 0.7 Å of both atoms' shortest: O–Zr 4.6 per nm² at 2.02–2.30 Å, O–Ge 1.2 per nm² at 2.08 Å, Ta–Ge 5.8 per nm² at 2.63–2.91 Å", "structure": {"cell_A": [[-1.905, 7.565, 0.0], [-11.43, 0.0, 0.0], [0.0, 0.0, 38.4]], "symbols": "Zr Ge Ge Zr Ge Ge Zr Ge Ge Zr Ge Ge Zr Ge Ge Zr Ge Ge Zr Ge Ge Zr Ge Ge Zr Ge Ge Zr Ge Ge Zr Ge Ge Zr Ge Ge Zr Ge Ge Zr Ge Ge Zr Ge Ge Zr Ge Ge Zr Ge Ge Zr Ge Ge Zr Ge Ge Zr Ge Ge Zr Ge Ge O Ta O O Ta O O Ta O O Ta O O Ta O O Ta O O Ta O O Ta O O Ta O O Ta O O Ta O O Ta O O Ta O O Ta O O Ta O O Ta O O Ta O O Ta O O Ta O O Ta O O Ta O O Ta O O Ta O O Ta O O Ta O O Ta O O Ta O O Ta O O Ta O O Ta O", "substrate_atoms": 63, "positions_from_the_learned_potential_A": [[-3.81, 1.55, 6.98], [-3.8, 7.04, 6.7], [-5.71, 3.73, 6.85], [-5.71, 6.0, 8.65], [-5.71, 0.86, 8.79], [-3.81, 3.8, 8.62], [-3.81, 1.63, 10.65], [-3.81, 6.66, 10.61], [-5.71, 3.8, 10.6], [-5.72, 5.97, 12.49], [-5.72, 0.87, 12.49], [-3.81, 3.79, 12.49], [-3.83, 1.6, 14.38], [-3.83, 6.65, 14.36], [-5.75, 3.77, 14.39], [-5.72, 5.95, 16.31], [-5.66, 0.83, 16.42], [-3.83, 3.8, 16.3], [-3.63, 1.58, 18.19], [-3.84, 6.83, 18.19], [-5.68, 3.76, 18.19], [-11.43, 1.55, 6.98], [-11.42, 7.04, 6.7], [-1.9, 3.73, 6.85], [-1.9, 6.0, 8.65], [-1.9, 0.86, 8.79], [-11.43, 3.8, 8.62], [-11.43, 1.63, 10.65], [-11.43, 6.66, 10.61], [-1.9, 3.8, 10.6], [-1.9, 5.97, 12.49], [-1.9, 0.87, 12.49], [-11.43, 3.79, 12.49], [-11.43, 1.63, 14.34], [-11.45, 6.67, 14.31], [-1.93, 3.79, 14.38], [-1.86, 6.03, 16.21], [-1.9, 0.83, 16.2], [-11.33, 3.85, 16.23], [-11.38, 1.6, 17.96], [-11.36, 6.85, 18.47], [-1.81, 3.78, 17.88], [-7.62, 1.55, 6.98], [-7.61, 7.04, 6.7], [-9.52, 3.73, 6.85], [-9.52, 6.0, 8.65], [-9.52, 0.86, 8.79], [-7.62, 3.8, 8.62], [-7.62, 1.63, 10.65], [-7.62, 6.66, 10.61], [-9.52, 3.8, 10.6], [-9.52, 5.97, 12.49], [-9.52, 0.87, 12.49], [-7.62, 3.79, 12.49], [-7.6, 1.6, 14.39], [-7.62, 6.73, 14.4], [-9.48, 3.78, 14.34], [-9.6, 6.01, 16.18], [-9.53, 0.76, 16.19], [-7.64, 3.81, 16.43], [-7.79, 1.56, 18.1], [-8.11, 6.66, 18.27], [-9.61, 3.92, 18.26], [-9.36, 2.42, 31.7], [-8.43, 3.54, 30.41], [-12.41, 4.22, 29.62], [-9.67, 4.3, 29.19], [-11.27, 3.54, 28.05], [-11.65, 5.33, 27.05], [-10.01, 2.79, 26.74], [-8.43, 3.55, 25.64], [-1.09, 4.27, 24.61], [-9.6, 4.34, 24.25], [-11.18, 3.61, 23.22], [-11.95, 5.01, 21.99], [-10.03, 2.77, 21.82], [-8.54, 3.51, 20.67], [-1.89, 4.78, 19.58], [-8.09, 4.94, 31.7], [-7.16, 6.06, 30.41], [-11.14, 6.74, 29.62], [-8.4, 6.82, 29.19], [-10.0, 6.06, 28.05], [-8.47, 0.29, 27.05], [-8.74, 5.31, 26.74], [-7.16, 6.07, 25.64], [-11.3, 6.78, 24.51], [-8.51, 6.82, 24.17], [-10.09, 6.01, 23.09], [-8.42, 0.25, 22.15], [-8.79, 5.44, 21.55], [-7.07, 6.23, 20.71], [-11.54, 1.31, 19.94], [-12.54, 7.46, 31.7], [-9.7, 1.01, 30.41], [-2.25, 1.7, 29.62], [-10.94, 1.78, 29.19], [-1.11, 1.02, 28.05], [-1.49, 2.81, 27.05], [-11.28, 0.26, 26.74], [-9.7, 1.03, 25.64], [-2.36, 1.78, 24.62], [-10.98, 1.76, 24.3], [-1.07, 0.86, 23.24], [-1.3, 2.62, 22.28], [-11.21, 0.16, 21.95], [-9.66, 0.99, 20.71], [-3.0, 2.46, 20.12], [-3.65, 2.42, 31.7], [-2.71, 3.54, 30.41], [-6.69, 4.22, 29.62], [-3.95, 4.3, 29.19], [-5.55, 3.54, 28.05], [-5.93, 5.33, 27.05], [-4.3, 2.79, 26.74], [-2.71, 3.55, 25.64], [-6.8, 4.31, 24.65], [-4.01, 4.42, 24.34], [-5.64, 3.58, 23.2], [-5.93, 5.41, 22.17], [-3.98, 3.33, 22.1], [-2.23, 4.01, 21.3], [-6.91, 4.45, 20.02], [-2.38, 4.94, 31.7], [-12.87, 6.06, 30.41], [-5.42, 6.74, 29.62], [-2.68, 6.82, 29.19], [-4.28, 6.06, 28.05], [-2.76, 0.29, 27.05], [-3.03, 5.31, 26.74], [-12.87, 6.07, 25.64], [-5.59, 6.85, 24.59], [-2.75, 6.75, 24.39], [-4.32, 6.15, 23.24], [-2.86, 0.43, 22.31], [-3.21, 5.7, 21.57], [-2.09, 6.82, 20.11], [-4.18, 0.2, 19.91], [-6.82, 7.46, 31.7], [-3.98, 1.01, 30.41], [-7.96, 1.7, 29.62], [-5.22, 1.78, 29.19], [-6.82, 1.02, 28.05], [-7.2, 2.81, 27.05], [-5.57, 0.26, 26.74], [-3.98, 1.03, 25.64], [-8.1, 1.77, 24.62], [-5.26, 1.81, 24.34], [-6.84, 1.2, 23.15], [-7.36, 3.0, 22.3], [-5.7, 0.22, 21.84], [-4.16, 1.48, 21.42], [-7.76, 1.77, 20.12]], "relaxed_positions_A": [[-3.81, 1.55, 6.98], [-3.8, 7.04, 6.7], [-5.71, 3.73, 6.85], [-5.71, 6.0, 8.65], [-5.71, 0.86, 8.79], [-3.81, 3.8, 8.62], [-3.81, 1.63, 10.65], [-3.81, 6.66, 10.61], [-5.71, 3.8, 10.6], [-5.72, 5.97, 12.49], [-5.72, 0.87, 12.49], [-3.81, 3.79, 12.49], [-3.81, 1.58, 14.38], [-3.83, 6.69, 14.39], [-5.73, 3.76, 14.39], [-5.73, 5.95, 16.31], [-5.67, 0.85, 16.41], [-3.84, 3.8, 16.27], [-3.65, 1.57, 18.26], [-3.93, 6.79, 18.22], [-5.62, 3.75, 18.15], [-11.43, 1.55, 6.98], [-11.42, 7.04, 6.7], [-1.9, 3.73, 6.85], [-1.9, 6.0, 8.65], [-1.9, 0.86, 8.79], [-11.43, 3.8, 8.62], [-11.43, 1.63, 10.65], [-11.43, 6.66, 10.61], [-1.9, 3.8, 10.6], [-1.9, 5.97, 12.49], [-1.9, 0.87, 12.49], [-11.43, 3.79, 12.49], [-11.43, 1.62, 14.35], [-11.46, 6.68, 14.36], [-1.91, 3.78, 14.39], [-1.9, 6.03, 16.28], [-1.9, 0.85, 16.26], [-11.34, 3.85, 16.25], [-11.36, 1.62, 17.97], [-11.44, 6.88, 18.4], [-1.83, 3.77, 17.9], [-7.62, 1.55, 6.98], [-7.61, 7.04, 6.7], [-9.52, 3.73, 6.85], [-9.52, 6.0, 8.65], [-9.52, 0.86, 8.79], [-7.62, 3.8, 8.62], [-7.62, 1.63, 10.65], [-7.62, 6.66, 10.61], [-9.52, 3.8, 10.6], [-9.52, 5.97, 12.49], [-9.52, 0.87, 12.49], [-7.62, 3.79, 12.49], [-7.59, 1.58, 14.39], [-7.62, 6.72, 14.4], [-9.49, 3.78, 14.37], [-9.6, 6.01, 16.22], [-9.51, 0.83, 16.21], [-7.61, 3.77, 16.41], [-7.74, 1.53, 18.15], [-7.96, 6.61, 18.21], [-9.54, 3.83, 18.21], [-9.38, 2.41, 31.79], [-8.45, 3.52, 30.5], [-12.42, 4.21, 29.71], [-9.69, 4.29, 29.28], [-11.29, 3.53, 28.14], [-11.67, 5.32, 27.14], [-10.03, 2.77, 26.83], [-8.45, 3.54, 25.73], [-1.09, 4.24, 24.69], [-9.6, 4.33, 24.32], [-11.21, 3.62, 23.3], [-11.98, 4.97, 22.05], [-10.09, 2.69, 21.87], [-8.57, 3.46, 20.76], [-1.84, 4.8, 19.7], [-8.11, 4.93, 31.79], [-7.18, 6.05, 30.5], [-11.15, 6.73, 29.71], [-8.42, 6.81, 29.28], [-10.02, 6.05, 28.14], [-8.49, 0.28, 27.14], [-8.76, 5.3, 26.83], [-7.18, 6.06, 25.73], [-11.35, 6.79, 24.56], [-8.52, 6.76, 24.31], [-10.07, 6.04, 23.21], [-8.44, 0.25, 22.19], [-8.87, 5.44, 21.56], [-7.15, 6.18, 20.78], [-11.55, 1.16, 19.93], [-12.56, 7.45, 31.79], [-9.72, 1.0, 30.5], [-2.26, 1.69, 29.71], [-10.96, 1.77, 29.28], [-1.13, 1.01, 28.14], [-1.51, 2.8, 27.14], [-11.3, 0.25, 26.83], [-9.72, 1.02, 25.73], [-2.36, 1.75, 24.72], [-10.97, 1.74, 24.38], [-1.07, 0.84, 23.36], [-1.32, 2.58, 22.36], [-11.27, 0.14, 22.02], [-9.67, 0.97, 20.8], [-3.02, 2.43, 20.21], [-3.67, 2.41, 31.79], [-2.73, 3.52, 30.5], [-6.71, 4.21, 29.71], [-3.97, 4.29, 29.28], [-5.57, 3.53, 28.14], [-5.95, 5.32, 27.14], [-4.32, 2.77, 26.83], [-2.73, 3.54, 25.73], [-6.79, 4.28, 24.76], [-4.01, 4.4, 24.44], [-5.67, 3.54, 23.27], [-5.94, 5.44, 22.18], [-3.99, 3.3, 22.2], [-2.26, 3.94, 21.35], [-7.0, 4.45, 20.04], [-2.4, 4.93, 31.79], [-12.89, 6.05, 30.5], [-5.44, 6.73, 29.71], [-2.7, 6.81, 29.28], [-4.3, 6.05, 28.14], [-2.78, 0.28, 27.14], [-3.05, 5.3, 26.83], [-12.89, 6.06, 25.73], [-5.64, 6.87, 24.63], [-2.82, 6.71, 24.51], [-4.36, 6.1, 23.34], [-2.86, 0.43, 22.42], [-3.22, 5.64, 21.68], [-2.21, 6.76, 20.21], [-4.26, 0.23, 20.02], [-6.84, 7.45, 31.79], [-4.0, 1.0, 30.5], [-7.98, 1.69, 29.71], [-5.24, 1.77, 29.28], [-6.84, 1.01, 28.14], [-7.22, 2.8, 27.14], [-5.59, 0.25, 26.83], [-4.0, 1.02, 25.73], [-8.08, 1.75, 24.73], [-5.23, 1.79, 24.42], [-6.84, 1.23, 23.23], [-7.43, 3.01, 22.36], [-5.67, 0.15, 22.02], [-4.2, 1.44, 21.57], [-7.74, 1.76, 20.17]], "largest_force_eV_per_A": 0.038}, "notes_on_the_results": {"warnings": ["The joined cell has rearranged, moving an atom of O in TaO₂ by 2.9 Å, and another search could end elsewhere."]}, "run_times": ["structure search with the learned potential PET-MAD and D3 (153 atoms): 357 s on 16 vCPUs (AMD EPYC).", "r²SCAN+rVV10 relaxation of a slab in our DFT code, 3 runs (63 to 153 atoms): 44 to 415 s each on 16 vCPUs (AMD EPYC).", "r²SCAN+rVV10 single point of a slab in our DFT code, 3 runs (63 to 153 atoms): 48 to 418 s each on 16 vCPUs (AMD EPYC, Intel Xeon)."]}